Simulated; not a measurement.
{"formula": "Co4Pd3", "space_group": "I4/mmm", "property": "electric field gradients and quadrupole couplings", "method": {"name": "r²SCAN", "program": "our DFT code", "known_error": "In our tests on 74 crystals, none a known magnet or with a U, 83 quadrupole couplings lay typically 10% from the measured ones, but small ones can be far off, and in four salts with nearly degenerate d orbitals Fe's Mössbauer splittings were mostly 1.6 to 3 times too large."}, "notes": ["The gradients are for atoms at rest. Vzz is the tensor's principal value of largest size. A coupling is the size of eQVzz/h, for the isotope's tabulated quadrupole moment Q (Stone, IAEA, INDC(NDS)-0833, 2021). A site's number counts its element's sites in the structure's order.", "The gradients are those of the magnetic state, whose order, uneven filling of the orbitals or slight distortion can give a site a gradient or an asymmetry that the structure's symmetry forbids. Where it makes a site's atoms differ, the largest is given. An NQR line leaves out the hyperfine field of that order, which would split it.", "The remaining notes are on the crystal's structure and ground state.", "r²SCAN puts the magnetic metals Cr, Fe and Co too low in energy beside many of their compounds, so one that has been made can seem unstable, most of all where that element is among its competing phases.", "r²SCAN can give a metal moments that are too large, or that the real one lacks, and can choose the wrong order."], "caution": "Some of these results are doubtful; see the notes after them.", "values": {"sites": {"Co1": {"Vzz_1e21_V_per_m2": 1.41, "asymmetry": 0.0, "Vzz_axis": "along c", "isotope": "59Co", "quadrupole_coupling_size_MHz": 14.4, "highest_NQR_line_MHz": 3.08}, "Co2": {"Vzz_1e21_V_per_m2": 1.69, "asymmetry": 0.0, "Vzz_axis": "along c", "isotope": "59Co", "quadrupole_coupling_size_MHz": 17.2, "highest_NQR_line_MHz": 3.68}, "Pd1": {"Vzz_1e21_V_per_m2": 2.75, "asymmetry": 0.0, "isotope": "105Pd", "quadrupole_coupling_size_MHz": 43.9, "highest_NQR_line_MHz": 13.2}, "Pd2": {"Vzz_1e21_V_per_m2": 0.99, "asymmetry": 0.0, "isotope": "105Pd", "quadrupole_coupling_size_MHz": 15.8, "highest_NQR_line_MHz": 4.73}}}, "structure": {"cell": {"a": 2.642, "c": 25.436}, "sites": [["Co", "4e", 0, 0, 0.1357], ["Co", "4e", 0, 0, 0.4261], ["Pd", "2a", 0, 0, 0], ["Pd", "4e", 0, 0, 0.2918]], "relaxed_in": "r²SCAN", "starting_structure": "a calculated one from the Alexandria database"}, "ground_state": {"method": "r²SCAN", "program": "our DFT code", "energy_above_hull_meV_per_atom": 46, "magnetic_order": "ferromagnetic"}, "notes_on_the_results": {"notes": ["By Löwdin's projections, Co1's d orbitals hold 7.69 electrons, and dxy + dx²−y² − (dxz + dyz)/2 − dz² is +0.07, with z along the axis of Vzz; Co2's d orbitals hold 7.70 electrons, and dxy + dx²−y² − (dxz + dyz)/2 − dz² is +0.07, with z along the axis of Vzz. These counts move charge from anions to cations, so they compare only between sites with like neighbours, and to about 0.03 electron. A positive imbalance makes Vzz more positive, but uneven p orbitals, which aren't counted, often outweigh it.", "The gradient at Pd1 and Pd2 is what is left of large parts that cancel. In our repeats of gradients over 0.3 × 10²¹ V/m² that passed our other checks, our DFT code's and VASP's sizes differed by over a quarter at 3 of 36 sites of Pd and 12 of 55 of Pt.", "At Pd1 and Pd2, a coarser mesh of k-points may change the gradient by up to a quarter, or by 0.04 × 10²¹ V/m² where it is small."]}, "run_times": {"this_property": ["Our DFT code, r²SCAN single point with electric field gradients, 2 runs (7 atoms, spin-polarised): 35 s (2,187 k-points) and 86 s (4,608 k-points) on 16 vCPUs (AMD EPYC).", "Our DFT code, r²SCAN single point (7 atoms, 968 k-points, spin-polarised): 1.8 min on 4 vCPUs (AMD EPYC).", "Together these used 39 vCPU-minutes."]}}